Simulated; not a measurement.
{"formula": "CsRbPuBr6", "space_group": "Cc", "property": "magnetic ground state among collinear orders", "method": {"name": "r²SCAN+U (U = 1 eV on Pu)", "program": "dft", "known_error": "Our tests don't give its error for the magnetic order of a compound of Np or Pu, and it can choose the wrong order, or give one to a crystal that really has none."}, "notes": ["The moments are spins alone, and a site's is that within a sphere whose radius is about 0.4 of its atom's shortest bond.", "A label such as Br5 counts that element's sites, in the structure's order.", "The values with spin–orbit coupling rest on a further run, with no atom moved and the spins started along c. All the others leave it out. A small change in an actinide's spin doesn't show that the coupling matters little.", "The moments on plutonium are the spins alone, without the orbital moment, which opposes the spin and is usually as large or larger. The real moments on plutonium, and their order, may be quite different, or they may vanish.", "With spin–orbit coupling a gap in r²SCAN+U is usually too narrow, so it needn't be nearer the real one than the gap without."], "caution": "Some of these results are doubtful; see the notes after them.", "structure": {"cell": {"a": 7.8, "b": 13.744, "c": 12.66, "beta": 90.1}, "sites": [["Cs", "4a", 0, 0.0026, 0], ["Rb", "4a", 0.0041, 0.3316, 0.2518], ["Pu", "4a", 0.0015, 0.3368, 0.8694], ["Br", "4a", 0.0273, 0.166, 0.7552], ["Br", "4a", 0.2328, 0.0926, 0.2495], ["Br", "4a", 0.2383, 0.4356, 0.748], ["Br", "4a", 0.2581, 0.2638, 0.9974], ["Br", "4a", 0.2693, 0.2553, 0.5], ["Br", "4a", 0.4825, 0.0041, 0.9894]], "relaxed_in": "r²SCAN+U (U = 1 eV on Pu)", "starting_structure": "a calculated one from the Alexandria database"}, "values": {"magnetic_order": "ferromagnetic", "kind_of_order_is_decided_in_this_method": false, "net_moment_μB_per_formula_unit": 4.0, "magnetisation_T": 0.14, "site_moments_μB": {"Pu": 4.02, "Br5": -0.04, "Br1": -0.04, "Br4": -0.04, "Br2": -0.04, "Br6": -0.04, "Br3": -0.04}, "with_spin_orbit": {"sizes_of_spin_moments_μB": {"Pu": 3.82}, "net_spin_moment_μB_per_formula_unit": 3.87}, "without_it_on_the_same_k_points": {"sizes_of_spin_moments_μB": {"Pu": 4.02}, "net_spin_moment_μB_per_formula_unit": 4.0}, "list_of_orders": [{"order": "spins opposed in none of the Pu–Pu pairs at 7.76 Å and 3/4 at 7.80 Å", "energy_meV_per_magnetic_atom": -0.3}, {"order": "spins opposed in half of the Pu–Pu pairs at 7.76 Å and half at 7.80 Å", "energy_meV_per_magnetic_atom": -0.2}, {"order": "spins opposed in half of the Pu–Pu pairs at 7.76 Å and all at 7.80 Å", "energy_meV_per_magnetic_atom": -0.1}, {"order": "spins opposed in all of the Pu–Pu pairs at 7.76 Å and 3/4 at 7.80 Å", "energy_meV_per_magnetic_atom": -0.1}, {"order": "parallel spins", "energy_meV_per_magnetic_atom": 0}]}, "ground_state": {"method": "r²SCAN+U", "program": "dft", "energy_above_hull_meV_per_atom": 6}, "notes_on_the_results": {"notes": ["By their coarse meshes of k-points, the list's energies can be several meV off.", "The crystal's relaxation moved far from the starting structure.", "The crystal's relaxation began in space group P-31c with 18 atoms in the primitive cell, and didn't keep that symmetry.", "The magnetic order is undecided, since the lowest states are too close to rank with confidence. One of them has opposed spins and no net moment, and the values are for another. The spins lie 7.8 Å or more apart and hardly couple, so they would be paramagnetic at all but the lowest temperatures.", "No state is clearly lower than this one, of those found from 14 collinear starts. The list's distances and energies, per Pu, are from rougher runs with fewer k-points, on the structure relaxed from parallel spins. With the full k-points, and relaxed only where that promised a gain, the best other state lies 0.2 meV per Pu lower. That is so slight that parallel spins are shown by convention. The gap depends on the order: in r²SCAN+U and on the same k-points, another state, with opposed spins and no net moment, has a gap that is 0.05 eV wider. In the rougher runs, an opposed order at +0.8 meV per Pu has a gap in r²SCAN+U that is 0.14 eV wider than parallel spins'. The list leaves out further states, from +0.2 up.", "The electrons with a U may settle in several states, and this is the lowest that a search found in this cell. The orbitals with a U have less symmetry than the starting structure, and the atoms were free to follow. An order of f orbitals can distort a crystal far more here than it really does."]}}